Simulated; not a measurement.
{"formula": "Sr2Fe2OSe2F2", "space_group": "I4/mmm", "property": "surface energy and band edges", "of": {"face": "(1 0 1)", "terminations": ["Sr, with F at 0.30 Å beneath it as cut", "FeO, with Sr at 0.70 Å beneath it as cut"]}, "method": {"name": "r²SCAN on a slab, with HSE06 for the band edges that are marked so", "program": "dft", "known_error": "Magnets with a gap are untested, and on ten faces of other crystals ionisation energies were on average 0.8 eV too low in r²SCAN and 0.4 eV off in HSE06, and up to 1.7 and 1.1 too low."}, "notes": ["The slab was started in the crystal's magnetic order, and no other was tried at the face.", "The band edges are the crystal's own, and leave out the face's states in the gap, which either side may hold.", "The moments are sizes, for each element's outermost atoms, however deep those lie. Each is within a sphere whose radius is about 0.4 of its atom's shortest bond, so a change in that bond at the face changes the value by that alone.", "The slab's two sides differ, so its energy and stress are their means, and any pair of numbers is in the order of the terminations.", "The slab's atoms weren't shaken in DFT, so any distortion that orders the orbitals at the face may have been missed. In our tests with a U on six faces whose ions have a choice of orbitals, shaking lowered two surface energies, by 12 and 23%.", "The slab is bare and stoichiometric. A learned potential (PET-OMat) chose its cut and starting positions, from which r²SCAN relaxed it, with its middle held. A reconstruction may have been missed.", "The remaining notes are on the crystal's structure and ground state.", "r²SCAN can choose the wrong magnetic order, or give one to a crystal that really has none.", "r²SCAN puts the magnetic metals Cr, Fe and Co too low in energy beside many of their compounds, so this crystal's energy above the hull may be too high."], "caution": "Some of these results are doubtful; see the notes after them.", "values": {"mean_surface_energy_J_per_m2": 0.82, "ionisation_energy_eV": [2.58, 3.16], "electron_affinity_eV": [1.94, 2.51], "ionisation_energy_hse06_eV": [3.96, 4.28], "electron_affinity_hse06_eV": [0.93, 1.25], "empty_surface_states_below_conduction_bottom_eV": 0.29, "mean_tensile_surface_stress_averaged_over_directions_N_per_m": 0.8, "outer_atoms_move_out_from_slab_middle_A": [{"Sr": -0.2}, {"Fe": -0.32, "O": -0.18}], "moment_within_spheres_of_topmost_atoms_μB": [{"Fe": 3.17}, {"Fe": 3.11}], "their_moment_within_spheres_in_the_crystal_μB": [{"Fe": 3.22}, {"Fe": 3.22}]}, "structure": {"cell": {"a": 4.069, "c": 18.755}, "sites": [["Sr", "4e", 0, 0, 0.1746], ["Fe", "4c", 0, 0.5, 0], ["O", "2a", 0, 0, 0], ["Se", "4e", 0, 0, 0.4042], ["F", "4d", 0, 0.5, 0.25]], "relaxed_in": "r²SCAN", "starting_structure": "a calculated one from the Materials Project", "slab": {"atoms": 108, "thickness_A": 23.9, "surface_cell": {"a": 8.14, "b": 9.81, "gamma": 78.0}}}, "ground_state": {"method": "r²SCAN", "program": "dft", "energy_above_hull_meV_per_atom": 26, "magnetic_order": "antiferromagnetic"}, "notes_on_the_results": {"notes": ["Those differ slightly, which adds to the error of any difference between the runs, and can by itself fail a check.", "The cut breaks 10.2 Sr–Se (3.23 Å), 5.1 Fe–Se (2.71 Å), 5.1 Sr–F (2.48 Å) and 2.6 Fe–O (2.03 Å) bonds per nm², besides 5.1 Fe–Fe (2.88 Å) and 2.6 Sr–O (3.27 Å) contacts, for the two new faces together.", "Another cut of this face gives 0.7 J/m².", "The remaining notes are on the crystal's structure and ground state.", "Without a U, the gap in r²SCAN of a compound with moments on an open d shell can be several times too narrow."]}, "run_times": {"this_property": ["The learned potential PET-OMat, first guess at the structure, which DFT may not use (36 atoms): 10 s on 4 vCPUs (AMD EPYC).", "The learned potential PET-OMat, screening and relaxations of candidate slabs, 5 runs: from 46 s (at most 96 atoms, 1 face) to 2.4 min (at most 173 atoms, 4 faces) on 16 vCPUs, summing to 7.6 min.", "r²SCAN single point, 23 runs (spin-polarised): from 25 s (72 atoms, 4 k-points, cell with vacuum) to 14 min (108 atoms, 12 k-points, cell with vacuum) on 16 vCPUs, summing to 1.7 h.", "r²SCAN relaxation in a fixed cell, 10 runs (spin-polarised, cell with vacuum): from 1.7 min (72 atoms, 9 k-points, 6 steps) to 20 min (108 atoms, 9 k-points, 8 steps) on 16 vCPUs, summing to 81 min.", "r²SCAN single point with band energies, 7 runs (spin-polarised): from 8 s (36 atoms, 12 k-points, bands at 1 k-point) to 26 min (108 atoms, 12 k-points, bands at 17 k-points, cell with vacuum) on 16 vCPUs, summing to 88 min.", "HSE06 single point with band energies (36 atoms, 12 k-points, bands at 2 k-points, spin-polarised): 81 s on 32 vCPUs (Intel Xeon).", "HSE06 single point, 5 runs (72 atoms, 4 k-points, spin-polarised, cell with vacuum): 4.0 to 20 min each on 16 vCPUs, summing to 60 min.", "r²SCAN single point (108 atoms, 16 k-points, spin-polarised, cell with vacuum): 35 min on 16 vCPUs (AMD EPYC).", "r²SCAN single point, 3 runs (49 k-points, spin-polarised, cell with vacuum): from 24 min (72 atoms) to 2.2 h (108 atoms) on 32 vCPUs, summing to 4.5 h.", "r²SCAN relaxation in a fixed cell, 2 runs (72 atoms, spin-polarised, cell with vacuum): 35 min (9 k-points, 8 steps) and 93 min (25 k-points, 4 steps) on 16 vCPUs.", "r²SCAN relaxation in a fixed cell (108 atoms, 25 k-points, spin-polarised, cell with vacuum, 5 steps): 85 min on 32 vCPUs (AMD EPYC).", "r²SCAN single point with band energies (108 atoms, 49 k-points, bands at 13 k-points, spin-polarised, cell with vacuum): 4.4 h on 32 vCPUs (Intel Xeon).", "Together these used 463 vCPU-hours.", "These runs were for 6 cuts of its faces together."]}}